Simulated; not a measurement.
{"formula": "CaY2VO6", "space_group": "P1", "property": "relaxed structure and formation energy", "method": {"name": "r²SCAN+U (U = 1 eV on V)", "program": "dft", "known_error": "On oxides and halides with a U in our tests, it missed measured formation enthalpies by 0.03 eV per atom and volumes by 1% on average. Its competing phases and elements may have used any of our builds. Put on one zero, their energies agreed within 0.13 meV per atom in nine of ten, but about one magnetic run in fifty ended in another state."}, "notes": ["A learned potential took the relaxation's first steps, and DFT finished it. No distortion of lower symmetry was looked for, except any that an order of spins or orbitals brings, so the crystal may be unstable against one.", "The hull is built from a list of measured and predicted phases of these elements, in the same method. Most of those were relaxed by a learned potential and then loosely by DFT, which in a few left the potential's cell as it was.", "The energies of the metals with a U, and of O₂, F₂ and Cl₂, each have a shift that is fitted to measured formation enthalpies.", "A label such as Y1 counts that element's sites, in the structure's order.", "The formation energy is relative to fcc Ca, hcp Y (ferromagnetic in r²SCAN, unlike the real metal; the moments lower that metal by about 40 meV per Y atom), V's fitted energy and O₂'s fitted energy.", "Our list of phases has no other structure of this formula, so none was compared.", "In our tests on six oxides and oxyhalides of Ti or V with one d electron, the gap in r²SCAN with a U was 0.1 to 0.7 eV too narrow in three, but about 0.8 too wide in the three whose measured gaps are only 0.1 to 0.2 eV.", "r²SCAN+U can choose the wrong magnetic order, or give one to a crystal that really has none.", "A U can give moments to a compound with one d electron that really has none, as it does the metal SrVO₃, and VO₂, whose ions really pair."], "caution": "Some of these results are doubtful; see the notes after them.", "values": {"formation_energy_eV_per_atom": -3.354, "energy_above_hull_meV_per_atom": 104, "band_gap_eV": 1.41, "gap_is_direct": true, "least_direct_gap_eV": 1.41, "density_g_per_cm3": 4.66, "volume_Å3_per_atom": 12.99, "magnetic_order": "ferromagnetic", "kind_of_order_is_decided_in_this_method": false, "net_moment_μB_per_formula_unit": 1.0, "dimensions_of_bonding": 3, "is_polar": true, "nearest_neighbours_Å": {"V–O": 1.84, "Y–O": 2.18, "Ca–O": 2.22}, "neighbours": {"Ca": "6 O at 2.22 to 2.47 Å [CaO₆ octahedron, uneven bonds, angles 79 to 105°]", "Y1 and Y2": "6 O at 2.18 to 2.44 Å", "V": "6 O at 1.84 to 2.04 Å [VO₆ octahedron, uneven bonds, angles 81 to 99°]", "O1, O2, O3, O4, O5 and O6": "1 V at 1.84 to 2.04 Å, 2 Y at 2.18 to 2.44 Å and 1 Ca at 2.22 to 2.47 Å"}, "shortest_distances_of_other_pairs_Å": {"Y–V": 3.07, "Ca–Y": 3.19, "Ca–V": 3.87, "Y–Y": 3.93}, "lowest_mixture_of_other_formulas": [{"formula": "Y2O3", "space_group": "Ia-3", "share_of_atoms": 0.429, "formation_energy_eV_per_atom": -3.96, "structure_is_from": "the Materials Project"}, {"formula": "Ca5V3O12", "space_group": "Pnma", "share_of_atoms": 0.286, "formation_energy_eV_per_atom": -3.032, "structure_is_from": "the Materials Project"}, {"formula": "CaYV2O6", "space_group": "P2_1", "share_of_atoms": 0.286, "formation_energy_eV_per_atom": -3.128, "structure_is_by_analogy": true}], "energy_above_that_mixture_meV_per_atom": 104}, "structure": {"cell": {"a": 5.537, "b": 5.591, "c": 5.771, "alpha": 91.2, "beta": 117.74, "gamma": 119.62}, "sites": [["Ca", "1a", 0, 0, 0], ["Y", "1a", 0.5514, 0.273, 0.8287], ["Y", "1a", 0.5636, 0.7853, 0.3396], ["V", "1a", 0.976, 0.4855, 0.4646], ["O", "1a", 0.0673, 0.3938, 0.1976], ["O", "1a", 0.0703, 0.2265, 0.6615], ["O", "1a", 0.442, 0.8372, 0.6651], ["O", "1a", 0.5185, 0.1246, 0.1876], ["O", "1a", 0.8072, 0.675, 0.192], ["O", "1a", 0.8353, 0.5899, 0.6559]], "relaxed_in": "r²SCAN+U (U = 1 eV on V)", "before_relaxation": {"source": "a calculated one from the Alexandria database", "space_group": "P1", "cell": {"a": 5.593, "b": 5.641, "c": 5.863, "alpha": 91.05, "beta": 117.71, "gamma": 119.62}, "sites": [["Ca", "1a", 0, 0, 0], ["Y", "1a", 0.5509, 0.2732, 0.8281], ["Y", "1a", 0.5662, 0.7867, 0.3429], ["V", "1a", 0.9738, 0.4845, 0.4599], ["O", "1a", 0.0686, 0.3947, 0.1961], ["O", "1a", 0.0703, 0.2242, 0.6592], ["O", "1a", 0.4417, 0.8404, 0.6622], ["O", "1a", 0.5167, 0.1217, 0.184], ["O", "1a", 0.8029, 0.6736, 0.189], ["O", "1a", 0.83, 0.5867, 0.6543]]}}, "notes_on_the_results": {"notes": ["The lowest orders that were compared lie within 1 meV per magnetic atom of each other, so in this method the crystal would order only below about 10 K, if at all, unless other pairs of spins couple more strongly.", "Through its 6 O, Ca shares a face with 1 Y, edges with 3 Y, and corners with 3 Y and 6 V. Through its 6 O, Y1 shares a face with 1 V, edges with 3 Ca, and corners with 6 Y (Y–O–Y 117 to 130°) and 3 V. Through its 6 O, Y2 shares a face with 1 Ca, edges with 3 V, and corners with 3 Ca and 6 Y (Y–O–Y 117 to 130°). Through its 6 O, V shares a face with 1 Y, edges with 3 Y, and corners with 6 Ca and 3 Y.", "The magnetic order is undecided, since the lowest states are too close to rank with confidence.", "The gap depends on the order: in r²SCAN+U and on the same k-points, another state, with opposed spins and no net moment, has a gap that is 0.09 eV wider.", "Occupations of the d shells' natural orbitals, out of 1 for each spin, with U = 1 eV on V: V, majority 0.99, 0.37, 0.29, 0.21, 0.20 and minority 0.32, 0.29, 0.17 × 2, 0.11.", "The electrons with a U may settle in several states, and this is the lowest that a search found in this cell.", "The band gap is direct, at the zone-boundary point k = (0.5, −0.5, 0). Both edges of the gap belong to the majority spin. The conduction bands are as low at a point near k = (0.24, 0.35, −0.52), to within 0.01 eV. Here k is in the reciprocal axes of the conventional cell."]}, "run_times": {"relaxation_and_ground_state": ["The learned potential PET-OMat, first guess at the structure, which DFT may not use (10 atoms): 15 s on 4 vCPUs (Intel Xeon).", "r²SCAN+U single point, 6 runs (10 atoms): from 7 s (4×4×4 k-mesh, light settings) to 33 s (4×4×4 k-mesh, spin-polarised) on 4 vCPUs (AMD EPYC), summing to 90 s.", "r²SCAN+U single point, 8 runs (20 atoms, spin-polarised): from 11 s (32 k-points, light settings) to 41 s (196 k-points) on 16 vCPUs (AMD EPYC), summing to 2.2 min.", "r²SCAN+U search for the lowest filling of the orbitals, 2 runs (10 atoms, 3×3×3 k-mesh, spin-polarised, light settings): 12 to 34 s each on 4 vCPUs (AMD EPYC).", "r²SCAN+U relaxation, 3 runs (10 atoms, spin-polarised): from 23 s (7×7×7 k-mesh, 2 steps) to 34 s (392 k-points, 2 steps) on 16 vCPUs (AMD EPYC), summing to 83 s.", "r²SCAN+U single point with band energies, 2 runs (10 atoms, 392 k-points, spin-polarised): 23 s (bands at 53 k-points) and 43 s (bands at 262 k-points) on 16 vCPUs (AMD EPYC).", "Together these used 85 vCPU-minutes."]}}